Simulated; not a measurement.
{"formula": "RhAu2Ga8", "space_group": "C2/m", "property": "Bader charges", "method": {"name": "r²SCAN, with Bader's analysis of the density", "program": "our DFT code", "known_error": "In our tests on over 100 crystals, our DFT code's and VASP's mean charges of an element differed by 0.01 e in the median, and by about 0.3 e at most, in perchlorates, where our DFT code's match a calculation with all the electrons."}, "notes": ["Sites are numbered by element in the order of the structure's list, and are given only where an element's atoms differ by 0.05 e or more.", "A Bader charge is not an oxidation state: in a salt it's usually smaller, and in an alloy it also counts how the atoms share the space.", "Our own script averages the atoms' charges, and gives any maximum of the density on a bond between two like atoms of a non-metal or metalloid to those atoms.", "Electrons between the atoms, as in an electride, count as an atom's unless the density has a maximum there.", "The values leave out spin–orbit coupling."], "values": {"mean_charges_e": {"Rh": -0.96, "Au": -0.98, "Ga": 0.37}, "charges_of_unlike_sites_e": {"Ga1": 0.46, "Ga2": 0.26, "Ga3": 0.42, "Ga4": 0.32}, "mean_basin_volumes_Å3": {"Rh": 19.5, "Au": 23.1, "Ga": 15.9}}, "structure": {"cell": {"a": 18.702, "b": 3.976, "c": 5.392, "beta": 105.47}, "sites": [["Rh", "2a", 0, 0, 0], ["Au", "4i", 0.3235, 0, 0.3232], ["Ga", "4i", 0.1032, 0, 0.4012], ["Ga", "4i", 0.1319, 0, 0.9384], ["Ga", "4i", 0.2812, 0, 0.7597], ["Ga", "4i", 0.4826, 0, 0.2599]], "relaxed_in": "r²SCAN", "starting_structure": "a calculated one from the Alexandria database"}, "ground_state": {"method": "r²SCAN", "program": "our DFT code", "energy_above_hull_meV_per_atom": 99, "magnetic_order": "none"}, "run_times": {"this_property": ["Our DFT code, r²SCAN single point with Bader charges (11 atoms, 560 k-points): 14 s on 16 vCPUs (AMD EPYC)."]}}